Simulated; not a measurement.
{"formula": "Mn(HSO4)2", "space_group": "P2_1/c", "property": "band gap and magnetic moments under pressure", "method": {"name": "r²SCAN+U (U = 1.7 eV on Mn), from cells of slightly less and more volume with the shape and atoms relaxed, at 0 K", "program": "dft", "known_error": "In our tests of r²SCAN on nine mostly stiff crystals without moments, the gap's dE/d ln V was on average 1.0 eV from the measured one and its dE/dP 7 meV per GPa, though a soft crystal's error per GPa can be many times that, and those tests say nothing of a magnet's slopes."}, "notes": ["The remaining notes are on the crystal's structure and ground state.", "In our tests on oxides of divalent Mn or Ni, the gap in r²SCAN with a U was mostly too narrow, by up to 1.8 eV.", "r²SCAN+U can choose the wrong magnetic order, or give one to a crystal that really has none."], "caution": "Some of these results are doubtful; see the notes after them.", "values": {"gap_slope_with_pressure_meV_per_GPa": -63.4, "gap_slope_with_log_volume_eV": 1.67, "least_direct_gap_slope_with_log_volume_eV": 0.49, "log_moment_slope_with_log_volume": 0.01, "hydrostatic_bulk_modulus_GPa": 26.4}, "structure": {"cell": {"a": 5.043, "b": 8.433, "c": 8.273, "beta": 116.54}, "sites": [["Mn", "2a", 0, 0, 0], ["H", "4e", 0.4341, 0.0166, 0.6514], ["S", "4e", 0.3367, 0.6788, 0.2751], ["O", "4e", 0.0841, 0.6254, 0.3008], ["O", "4e", 0.3055, 0.6549, 0.7171], ["O", "4e", 0.3342, 0.5871, 0.1104], ["O", "4e", 0.38, 0.1507, 0.0682]], "relaxed_in": "r²SCAN+U (U = 1.7 eV on Mn)", "starting_structure": "a calculated one from the Materials Project"}, "ground_state": {"method": "r²SCAN+U", "program": "dft", "energy_above_hull_meV_per_atom": 0, "band_gap_eV": 5.24, "magnetic_order": "antiferromagnetic"}, "notes_on_the_results": {"notes": ["With 2% less and more volume (steps of 0.02 in ln V), and the shape and atoms relaxed, in the same magnetic order, the pressure changes by +0.55 and −0.50 GPa, which is a bulk modulus of 26.4 GPa. Each 1% of volume changes a by 0.35%, b by −0.04% and c by 0.64%, and the angles too.", "The r²SCAN+U gap changes by −33 meV when squeezed and by +34 meV when stretched, so dE/d ln V is 1.67 eV and dE/dP is −63.4 meV per GPa.", "The least direct gap changes by −11 meV when squeezed and by +9 meV when stretched, so its dE/d ln V is 0.49 eV and its dE/dP is −18.7 meV per GPa.", "The integral of the spin density's size, which is 0.38 μB per atom, changes by −0.02% when squeezed and by +0.02% when stretched, so d ln m/d ln V is 0.01.", "A slope of under 1 eV in the volume is within the method's error, so even its sign is unsure."]}, "run_times": {"this_property": ["r²SCAN+U relaxation in a fixed cell, 9 runs (26 atoms, 144 k-points, spin-polarised): from 39 s (2 steps) to 2.4 min (8 steps) on 16 vCPUs (AMD EPYC), summing to 14 min.", "r²SCAN+U single point with band energies, 3 runs (26 atoms, 144 k-points, bands at 68 k-points, spin-polarised): 37 to 41 s each on 16 vCPUs (AMD EPYC), summing to 1.9 min.", "Together these used 4.1 vCPU-hours."]}}